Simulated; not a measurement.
{"formula": "Ba2PbB6O12", "space_group": "R-3", "property": "relaxed structure and formation energy", "method": {"name": "r²SCAN", "program": "our DFT code", "known_error": "On oxides and halides in our tests, it missed measured formation enthalpies by 0.07 eV per atom and volumes by 1% on average. Its competing phases and elements may have used any of our builds. Put on one zero, their energies agreed within 0.13 meV per atom in nine of ten, but about one magnetic run in fifty ended in another state."}, "notes": ["A learned potential took the relaxation's first steps, and DFT finished it. No distortion of lower symmetry was looked for, except any that an order of spins or orbitals brings, so the crystal may be unstable against one.", "The values with spin–orbit coupling rest on a further run, with no atom moved. All the others leave it out. In our tests on six compounds, our DFT code and VASP differed by 0.01 eV per atom on average in the coupling's effect on the formation energy.", "The hull is built from a list of measured and predicted phases of these elements, in the same method. Most of those were relaxed by a learned potential and then loosely by DFT, which in a few left the potential's cell as it was.", "Without spin–orbit coupling, which lowers free atoms of Tl, Pb, Bi and Po, the cohesive energy is too high.", "A label such as O1 counts that element's sites, in the structure's order.", "The formation energy is relative to bcc Ba, fcc Pb, α-rhombohedral B and O₂ molecules.", "The gap in r²SCAN is typically 20 to 30% too narrow, by our tests.", "With spin–orbit coupling a gap in r²SCAN is usually too narrow, so it needn't be nearer the real one than the gap without."], "structure": {"cell": {"a": 7.23, "c": 18.66}, "sites": [["Ba", "6c", 0, 0, 0.2033], ["Pb", "3a", 0, 0, 0], ["B", "18f", 0.0394, 0.2134, 0.5801], ["O", "18f", 0.0059, 0.2631, 0.9077], ["O", "18f", 0.0377, 0.2069, 0.4174]], "relaxed_in": "r²SCAN", "before_relaxation": {"source": "a calculated one from the Materials Cloud three-dimensional crystals database, as copied in the data set Massive Atomic Diversity", "space_group": "R-3", "cell": {"a": 7.203, "c": 18.686}, "sites": [["Ba", "6c", 0, 0, 0.2019], ["Pb", "3a", 0, 0, 0], ["B", "18f", 0.0396, 0.2144, 0.579], ["O", "18f", 0.0087, 0.2631, 0.9075], ["O", "18f", 0.0381, 0.2085, 0.4189]]}}, "values": {"formation_energy_eV_per_atom": -2.684, "energy_above_hull_meV_per_atom": 10, "cohesive_energy_eV_per_atom": 6.4, "band_gap_eV": 4.54, "gap_is_direct": false, "least_direct_gap_eV": 4.73, "density_g_per_cm3": 4.36, "volume_Å3_per_atom": 13.41, "magnetic_order": "none", "formation_energy_with_spin_orbit_eV_per_atom": -2.667, "band_gap_with_spin_orbit_eV": 4.15, "least_direct_gap_with_spin_orbit_eV": 4.33, "dimensions_of_bonding": 3, "is_polar": false, "nearest_neighbours_Å": {"B–O": 1.32, "Pb–O": 2.55, "Ba–O": 2.78}, "neighbours": {"Ba": "9 O (3 at 2.78, 3 at 2.80 and 3 at 3.04 Å)", "Pb": "6 O at 2.55 Å [PbO₆ octahedron, angles 79 to 101°]", "B": "3 O (1 at 1.32, 1 at 1.40 and 1 at 1.41 Å)", "O1": "1 B at 1.32 Å, 1 Pb at 2.55 Å and 2 Ba at 2.78 and 2.80 Å", "O2": "2 B at 1.40 and 1.41 Å (123° apart) and 1 Ba at 3.04 Å"}, "shortest_distances_of_other_pairs_Å": {"Ba–B": 3.32, "Ba–Pb": 3.79}, "lowest_mixture_of_other_formulas": [{"formula": "BaB2O4", "space_group": "P2_1/c", "share_of_atoms": 0.5, "formation_energy_eV_per_atom": -2.903, "structure_is_from": "our own calculations"}, {"formula": "BaB4O7", "space_group": "Pnma", "share_of_atoms": 0.286, "formation_energy_eV_per_atom": -2.807, "structure_is_from": "the Materials Project"}, {"formula": "Pb2B2O5", "space_group": "P1", "share_of_atoms": 0.214, "formation_energy_eV_per_atom": -2.056, "structure_is_from": "the Materials Project"}], "energy_above_that_mixture_meV_per_atom": 10}, "notes_on_the_results": {"notes": ["Through its 9 O, Ba shares a face with 1 Pb, edges with 3 Ba and 3 B, and corners with 3 Pb and 6 B. Through its 6 O, Pb shares faces with 2 Ba, and corners with 6 Ba and 6 B. Through its 3 O, B shares an edge with 1 Ba, and corners with 2 Ba, 1 Pb and 2 B (B–O–B 123°).", "The BaB₂O₄ in the mixture lies 8 meV per atom below a measured form, which is in space group R3c (COD 2015570).", "Another structure of this formula, one from the Materials Project in space group R-3c, lies 1 meV per atom below the crystal, which counts as a tie, and has nearly the same volume.", "No moments survive from a start with parallel spins.", "The band gap is indirect, from the zone-boundary point k = (0, 0, 1.5) to the zone-boundary point k = (0.5, 0, 0.5). The least direct gap lies at the zone-boundary point k = (0.5, 0, 0.5). Here k is in the reciprocal axes of the conventional cell."]}, "run_times": {"relaxation_and_ground_state": ["The learned potential PET-MAD, first guess at the structure, which DFT may not use (21 atoms): 14 s on 4 vCPUs (AMD EPYC).", "Our DFT code, r²SCAN single point, 3 runs (21 atoms): from 8 s (3×3×3 k-mesh) to 17 s (50 k-points, spin-polarised) on 4 vCPUs (AMD EPYC), summing to 41 s.", "Our DFT code, r²SCAN relaxation (21 atoms, 50 k-points, 7 steps): 14 s on 16 vCPUs (AMD EPYC).", "Our DFT code, r²SCAN single point with band energies (21 atoms, 50 k-points, bands at 42 k-points): 14 s on 16 vCPUs (AMD EPYC).", "Our DFT code, r²SCAN single point with band energies (21 atoms, 50 k-points, bands at 11 k-points): 11 s on 4 vCPUs (AMD EPYC).", "Our DFT code, r²SCAN+SOC single point with band energies, 2 runs (21 atoms, 3×3×3 k-mesh): 9 s (with a search for the band edges over many further k-points) and 10 s (bands at 10 k-points) on 16 vCPUs (AMD EPYC).", "Together these used 17 vCPU-minutes."]}}